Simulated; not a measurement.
{"formula": "Cu2ZnSiSe2S2", "space_group": "C2", "property": "point defect", "of": {"defect": "Mg on Cu's site"}, "method": {"name": "HSE06 supercell at one k-point, with the atoms held where r²SCAN left them after a search in PBEsol, and corrected for its size", "program": "VASP 6.6.1, with our DFT code for the band gap and the permittivities, and pydefect 0.10.1 for the correction"}, "notes": ["Charges from +1 to −1 were calculated, in a supercell of 48 atoms whose images lie 10.1 Å apart. There, at one mean-value k-point, away from Γ, VASP relaxed eleven defect structures with PBEsol, and then, with r²SCAN, the best at each charge that the defect held. A relaxation stops, often at its first step in the second functional, once it is predicted to gain under 4 meV more in the first or 8 meV in the second, and that gain is counted. One that runs out of steps may have up to 50 meV left. The size correction (after Kumagai and Oba) uses a static permittivity of 9.2 to 10.2 by axis.", "Only the nearest neighbours are listed, so longer bonds may be left out.", "A shallow level's depth isn't the hybrid's own, since the model takes its mass and permittivity from the study in r²SCAN.", "The remaining notes are on the crystal's structure and ground state.", "r²SCAN puts Cu's and Ag's filled d levels too high, so such a compound's gap is typically 0.6 to 1.1 eV too narrow, and can close."], "caution": "Some of these results are doubtful; see the notes after them.", "values": {"host_band_gap_eV": 2.06, "stable_charges": [1, 0], "transition_levels": [{"charges": "+1/0", "above_valence_band_eV": 2.03, "below_conduction_band_eV": 0.03, "kind": "shallow donor"}]}, "structure": {"cell": {"a": 12.006, "b": 5.363, "c": 5.373, "beta": 116.04}, "sites": [["Cu", "4c", 0.2502, 0, 0.2811], ["Zn", "2a", 0, 0.4911, 0], ["Si", "2b", 0, 0.0148, 0.5], ["Se", "4c", 0.1277, 0.7682, 0.8631], ["S", "4c", 0.1204, 0.2381, 0.3859]], "relaxed_in": "r²SCAN", "starting_structure": "a calculated one from the Open Quantum Materials Database"}, "ground_state": {"method": "r²SCAN", "program": "our DFT code", "energy_above_hull_meV_per_atom": 10, "magnetic_order": "none"}, "notes_on_the_results": {"notes": ["VASP then ran HSE06 on three of the defect's structures and on the perfect cell, with the atoms held. Those are the states that were stable in r²SCAN or might become so, and the hybrid hasn't tested any other charge. The valence-band top is the perfect cell's highest level, moved by r²SCAN's step from its k-point to the true top, and the gap of 2.1 eV is HSE06's by our DFT code.", "As the Fermi level rises through the gap, the defect's charge goes from +1 to 0. (+1/0) is shallow: no deeper state of its electron was found, and a hydrogen-like model with a calculated band mass of 0.2 free-electron masses binds it by roughly 0.028 eV. No negative state was found to be stable in the gap (though the crossing (+1/−1) lies only 0.28 eV inside the conduction band).", "Counting from the valence-band top, the study from r²SCAN's energies, in the same gap, has (+1/0) shallow, about 0.028 eV from the conduction-band bottom by a hydrogen-like model.", "At a charge of +1, it has 2 S at 2.40 Å and 2 Se at 2.50 Å, where Cu had 2 S at 2.27 Å and 2 Se at 2.42 Å.", "In HSE06 some of the charge is in a band at a charge of 0, so that state is left out.", "These further numbers aren't settled. A state at a charge of 0 isn't counted, since some of the charge is in a band. If it is counted, then by HSE06's own states, at +1, 0 and −1, (+1/0) lies 0.53 eV inside the conduction band. The energy of so spread an electron depends on the cell. At its one k-point, the perfect crystal's lowest empty level lies 0.88 eV above the conduction-band bottom, and the electron gains up to 0.14 eV by exchange with itself."], "on_the_method": {"known_error": "Twenty donors' levels were 0.13 eV from measured ones on average, but the eight deeper than 0.1 eV were 0.3 off and the worst 1.2."}}, "run_times": {"this_property": ["Our DFT code, r²SCAN single point (8 atoms, 60 k-points): 18 s on 4 vCPUs (AMD EPYC 7R13).", "Our DFT code, HSE06 single point with band energies (8 atoms, 5×5×5 k-mesh, bands at 2 k-points): 68 s on 16 vCPUs (AMD EPYC).", "Our DFT code, r²SCAN single point with band energies (8 atoms, 128 k-points, bands at 4 k-points): 18 s on 4 vCPUs (Intel Xeon 6975P-C).", "Our DFT code, r²SCAN DFPT Γ-point phonons, permittivity and Born charges with their ground state (8 atoms, 128 k-points, further k-points of its own for the field's response): 6 s on one H100 GPU.", "pydefect, finite-size charge corrections, 19 runs: 2 to 3 s each on 4 vCPUs, summing to 43 s.", "Its runs, timed or not, include those on the perfect crystal, and the semilocal search for the defect's structures."]}}